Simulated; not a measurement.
{"formula": "Sc3RhGa3Si2", "space_group": "P-62m", "property": "Bader charges", "method": {"name": "r²SCAN, with Bader's analysis of the density", "program": "our DFT code", "known_error": "In our tests on over 100 crystals, our DFT code's and VASP's mean charges of an element differed by 0.01 e in the median, and by about 0.3 e at most, in perchlorates, where our DFT code's match a calculation with all the electrons."}, "notes": ["A Bader charge is not an oxidation state: in a salt it's usually smaller, and in an alloy it also counts how the atoms share the space.", "Our own script averages the atoms' charges, and gives any maximum of the density on a bond between two like atoms of a non-metal or metalloid to those atoms.", "Electrons between the atoms, as in an electride, count as an atom's unless the density has a maximum there."], "values": {"mean_charges_e": {"Sc": 1.52, "Rh": -1.4, "Ga": -0.08, "Si": -1.47}, "mean_basin_volumes_Å3": {"Sc": 11.3, "Rh": 21.3, "Ga": 16.3, "Si": 23.4}}, "structure": {"cell": {"a": 6.57, "c": 4.034}, "sites": [["Sc", "3f", 0.4168, 0, 0], ["Rh", "1a", 0, 0, 0], ["Ga", "3g", 0.7549, 0, 0.5], ["Si", "2d", "1/3", "2/3", 0.5]], "relaxed_in": "r²SCAN", "starting_structure": "a calculated one from the Alexandria database"}, "ground_state": {"method": "r²SCAN", "program": "our DFT code", "energy_above_hull_meV_per_atom": 0, "magnetic_order": "none"}, "run_times": {"this_property": ["Our DFT code, r²SCAN single point with Bader charges (9 atoms, 768 k-points): 34 s on 4 vCPUs (AMD EPYC)."]}}